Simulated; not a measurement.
{"material": "amorphous Al₆₃Ta₃₇ oxide", "family": "optical oxide films and glasses", "design": {"base": "Al", "second": "Ta", "second_percent": 37, "third": null, "third_percent": 0, "fourth": null, "fourth_percent": 0}, "nominal_atomic_percent": {"Al": 21.95, "O": 65.16, "Ta": 12.89}, "method": "One cell of this glass, which learned potentials quenched from the melt and DFT then relaxed. One cell's values scatter about the glass's. Springs kept the hot anions from pairing. So fast a quench leaves more disorder than a real glass has, and the composition may really crystallise or unmix. VASP then calculated the cells in r²SCAN+rVV10 at one k-point, without spin. A cell counts as relaxed if no force is over 0.15 eV/Å. A learned potential proposes how the ions follow a strain or a field, and directions in which it slides are pinned. That can leave one cell's modulus a fifth too high. The moduli are Voigt's averages, an upper bound. Neighbours are counted within 1.32 times the cation's usual distance to its three nearest anions, and their means are over the cations. The mean bond length averages each kind of bond's median. The formation energy is from the elements' crystals and molecules, whose runs had their own cutoff and k-meshes, with no correction. The electrons' responses are plain r²SCAN's. The spectrum is of independent electrons on a finer mesh, with the empty bands raised by HSE06's shift. Tauc's line is fitted where α is 30,000 to 200,000 per cm, and no gap is given where it ends well below the cells' lowest transitions. The index is at 633 nm, from ε∞ in a finite field, with that spectrum's dispersion.", "check_against_measurements": {"summary": "Against measurements on dense films and bulk glasses of oxides and oxynitrides, this method's mean error, and its root-mean-square error in a change, were: density 1% low and 5% (45 cases); Young's modulus 18% low and 21% (29 cases); index 1% high and 3% (34 cases); dielectric constant κ 3% low and 37% (76 cases); Tauc gap 13% low and 23% (31 cases, and 1 with no value). Over amorphous materials of all sorts, they were 1% high and 2% for 50 bond lengths, and 1% high and 13% for 53 coordination numbers. No formation energy or thermal conductivity was compared.", "properties": {"density": {"bar": "met", "least_change_taken_as_resolved": "12%"}, "Young's modulus": {"bar": "missed, with an error in a change of 21% (23% among films), against a bar of 11% and 64% for predicting no change", "least_change_taken_as_resolved": "26%"}, "refractive index": {"bar": "missed, with an error in a change of 4.1% among films, against a bar of 3.5% and 19% for predicting no change", "least_change_taken_as_resolved": "7%"}, "dielectric constant κ": {"bar": "missed, with an error in a change of 37% (45% among films), against a bar of 15% and 90% for predicting no change", "least_change_taken_as_resolved": "57%"}, "Tauc gap": {"bar": "missed, with an error in a change of 23%, against a bar of 9% and 39% for predicting no change", "least_change_taken_as_resolved": "26%"}, "mean bond length": {"bar": "missed, with an error in a change of 2.7% among films, against a bar of 2% and 22% for predicting no change", "least_change_taken_as_resolved": "4%"}, "mean coordination number": {"bar": "missed, with an error in a change of 13% (15% among films), against a bar of 10% and 69% for predicting no change", "least_change_taken_as_resolved": "17%"}}}, "atoms_in_the_cell": {"Al": 21, "O": 64, "Ta": 13}, "density_g_per_cm3": 5.578, "youngs_modulus_gpa": 127.398, "mean_coordination": 5.118, "mean_bond_length_angstrom": 1.881, "formation_energy_ev_per_atom": -3.14, "bulk_modulus_gpa": 103.698, "shear_modulus_gpa": 49.179, "failures": [], "structure_from_the_learned_potential": {"cubic_cell_side_angstrom": 10.555, "positions_angstrom": {"Al": [[8.741, 4.525, 5.935], [4.333, 8.22, 5.851], [10.404, 0.346, 6.331], [0.168, 6.385, 7.189], [4.127, 6.563, 10.554], [7.275, 10.13, 5.786], [3.095, 10.255, 2.956], [2.138, 8.918, 7.228], [4.844, 0.266, 7.921], [3.133, 5.822, 7.659], [6.331, 8.414, 9.442], [1.263, 7.96, 4.581], [5.404, 5.377, 4.119], [1.121, 7.519, 9.683], [8.241, 7.623, 7.206], [7.113, 0.474, 2.329], [3.211, 9.152, 10.201], [6.07, 6.005, 7.073], [3.591, 2.7, 3.973], [8.973, 9.321, 0.297], [2.758, 3.856, 10.121]], "O": [[5.857, 5.773, 10.376], [4.534, 3.219, 10.477], [10.081, 8.275, 3.525], [8.949, 5.102, 4.259], [1.546, 3.499, 8.788], [10.119, 4.692, 7.087], [6.582, 4.707, 3.058], [2.043, 3.406, 3.086], [6.025, 8.846, 5.738], [8.389, 4.926, 9.307], [10.25, 8.098, 0.162], [7.114, 10.324, 4.037], [1.575, 9.559, 3.55], [3.701, 1.386, 2.722], [9.948, 0.613, 4.607], [6.188, 9.396, 1.939], [6.299, 0.855, 6.749], [7.761, 8.063, 10.454], [7.447, 3.479, 0.662], [5.113, 2.491, 4.959], [4.048, 0.263, 9.594], [5.912, 4.491, 8.01], [8.475, 8.539, 5.734], [8.68, 0.19, 6.869], [6.506, 2.295, 8.77], [1.695, 6.88, 7.918], [2.395, 2.229, 0.409], [4.72, 8.163, 9.975], [4.088, 1.994, 7.534], [9.131, 2.401, 8.436], [7.764, 3.109, 6.163], [2.705, 4.446, 6.656], [7.916, 6.122, 6.272], [8.8, 10.147, 1.871], [3.443, 5.349, 9.35], [2.524, 7.49, 0.179], [8.817, 5.657, 1.415], [0.731, 9.436, 6.328], [7.425, 7.393, 3.411], [0.087, 6.868, 5.525], [3.842, 9.581, 7.122], [3.924, 4.498, 3.813], [9.621, 7.382, 8.18], [4.086, 6.032, 1.691], [10.293, 3.095, 0.155], [3.256, 10.058, 1.206], [1.84, 9.127, 9.003], [1.734, 6.669, 3.387], [0.182, 5.779, 9.758], [2.604, 7.938, 5.709], [7.728, 2.08, 2.847], [0.675, 0.906, 2.026], [0.774, 1.598, 7.106], [8.772, 0.089, 9.771], [5.933, 1.17, 1.112], [2.521, 2.031, 5.203], [4.472, 6.784, 7.049], [1.84, 4.603, 0.96], [4.216, 9.462, 4.0], [6.405, 10.038, 8.744], [9.999, 3.419, 2.677], [6.779, 7.368, 8.093], [5.778, 4.829, 5.73], [4.983, 7.071, 4.292]], "Ta": [[10.167, 3.824, 9.02], [7.821, 0.957, 8.442], [0.875, 2.787, 1.7], [10.321, 10.226, 3.125], [8.085, 3.844, 2.428], [4.147, 1.274, 0.688], [5.941, 8.71, 3.622], [2.65, 5.323, 2.581], [8.896, 7.055, 4.452], [5.92, 2.95, 6.537], [2.366, 2.606, 6.93], [6.223, 4.037, 9.92], [8.987, 6.432, 10.359]]}}, "structure_relaxed_by_dft": {"cubic_cell_side_angstrom": 10.549, "positions_angstrom": {"Al": [[8.735, 4.505, 5.935], [4.322, 8.213, 5.834], [10.395, 0.353, 6.321], [0.174, 6.37, 7.179], [4.132, 6.554, 0.012], [7.271, 10.134, 5.782], [3.089, 10.244, 2.956], [2.137, 8.93, 7.216], [4.846, 0.268, 7.914], [3.138, 5.821, 7.661], [6.323, 8.407, 9.436], [1.251, 7.966, 4.586], [5.395, 5.386, 4.101], [1.117, 7.503, 9.675], [8.235, 7.623, 7.203], [7.118, 0.48, 2.324], [3.206, 9.143, 10.196], [6.067, 6.001, 7.065], [3.575, 2.705, 3.97], [8.975, 9.319, 0.296], [2.767, 3.851, 10.116]], "O": [[5.865, 5.772, 10.379], [4.539, 3.218, 10.484], [10.068, 8.283, 3.531], [8.93, 5.08, 4.257], [1.557, 3.508, 8.775], [10.121, 4.681, 7.074], [6.567, 4.719, 3.036], [2.045, 3.412, 3.08], [6.019, 8.853, 5.734], [8.367, 4.906, 9.295], [10.239, 8.087, 0.146], [7.115, 10.33, 4.035], [1.576, 9.552, 3.562], [3.693, 1.383, 2.714], [9.95, 0.641, 4.607], [6.2, 9.403, 1.945], [6.3, 0.862, 6.75], [7.755, 8.074, 10.448], [7.465, 3.472, 0.671], [5.083, 2.479, 4.961], [4.048, 0.25, 9.59], [5.907, 4.492, 8.004], [8.461, 8.533, 5.728], [8.677, 0.19, 6.856], [6.485, 2.295, 8.766], [1.687, 6.848, 7.929], [2.395, 2.226, 0.394], [4.715, 8.155, 9.974], [4.088, 1.99, 7.533], [9.117, 2.405, 8.424], [7.759, 3.09, 6.16], [2.739, 4.443, 6.651], [7.923, 6.114, 6.269], [8.799, 10.155, 1.863], [3.456, 5.344, 9.35], [2.519, 7.474, 0.181], [8.808, 5.657, 1.418], [0.722, 9.431, 6.317], [7.406, 7.377, 3.417], [0.081, 6.861, 5.519], [3.834, 9.589, 7.104], [3.923, 4.496, 3.806], [9.614, 7.36, 8.17], [4.103, 6.039, 1.707], [10.289, 3.079, 0.148], [3.253, 10.042, 1.208], [1.842, 9.11, 8.989], [1.72, 6.679, 3.391], [0.166, 5.764, 9.755], [2.59, 7.921, 5.723], [7.723, 2.083, 2.866], [0.702, 0.899, 2.024], [0.767, 1.598, 7.118], [8.773, 0.084, 9.752], [5.945, 1.179, 1.106], [2.503, 2.034, 5.2], [4.474, 6.785, 7.05], [1.839, 4.607, 0.953], [4.2, 9.448, 4.009], [6.397, 10.021, 8.724], [10.002, 3.419, 2.677], [6.782, 7.347, 8.1], [5.786, 4.83, 5.712], [4.971, 7.073, 4.315]], "Ta": [[10.164, 3.823, 9.01], [7.815, 0.96, 8.428], [0.881, 2.78, 1.687], [10.32, 10.226, 3.13], [8.09, 3.848, 2.449], [4.151, 1.275, 0.689], [5.94, 8.711, 3.629], [2.641, 5.334, 2.581], [8.886, 7.044, 4.452], [5.909, 2.963, 6.527], [2.361, 2.607, 6.935], [6.245, 4.033, 9.917], [8.956, 6.427, 10.341]]}}, "run_times": ["melt and quench on the learned potential PET-MAD-S 1.6 (with VASP's single points, to correct its pressure), 6 runs (98 to 103 atoms): 6,214 to 7,373 s each on 4 vCPUs (AMD EPYC).", "r²SCAN+rVV10 relaxation in VASP, 6 runs (98 to 103 atoms): 362 to 967 s each on 16 vCPUs (AMD EPYC, Intel Xeon).", "r²SCAN response to a field in VASP, 4 runs (98 to 103 atoms): 915 to 1,915 s each on 16 vCPUs (AMD EPYC, Intel Xeon).", "r²SCAN+rVV10 force constants in VASP, 4 runs (98 to 103 atoms): 480 to 838 s each on 16 vCPUs (AMD EPYC).", "r²SCAN+rVV10 elastic constants in VASP, 6 runs (98 to 103 atoms): 790 to 1,431 s each on 16 vCPUs (AMD EPYC, Intel Xeon).", "HSE06 levels in VASP, 4 runs (98 to 103 atoms): 125 to 247 s each on 16 vCPUs (AMD EPYC).", "r²SCAN optical spectrum in VASP, 4 runs (98 to 103 atoms): 457 to 801 s each on 16 vCPUs (AMD EPYC, Intel Xeon)."]}